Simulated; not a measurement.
{"title": "Selective deposition: HfI₄ [hafnium tetraiodide] on a layer of the inhibitor SiMe₃(NMe₂) [(dimethylamino)trimethylsilane] on bare Ru(0001)", "layer": {"each_molecule_binds_by": "SiMe₃(NMe₂) → SiC₅H₁₄N* + ½ H₂", "molecules_in_the_full_cell": 3, "molecules_per_nm2": 1.9, "note": "The layer is taken as given here, whether or not it would form and last at a process's temperature."}, "notation": "A star marks what is bound to the surface, and an inhibitor's group is written as its formula in square brackets.", "series": [{"series": "Selective deposition: HfI₄ [hafnium tetraiodide] on a layer of SiMe₃(NMe₂) [(dimethylamino)trimethylsilane] on each surface", "what_changes": "the surface"}, {"series": "Selective deposition: each precursor on a layer of SiMe₃(NMe₂) [(dimethylamino)trimethylsilane] on bare Ru(0001)", "what_changes": "the precursor"}, {"series": "Selective deposition: HfI₄ [hafnium tetraiodide] on a layer of each inhibitor on bare Ru(0001)", "what_changes": "the inhibitor"}], "method": {"slab": "The slab was cut from the bulk crystal, with 4 atomic layers. The lowest 2 are held at the bulk's places. Its pattern was then repeated in a wider cell. Learned potentials proposed the layer's packing. For this record DFT relaxed all but the 50 held atoms of the slab's 163 (Ru₁₀₀Si₃C₁₅H₄₂N₃), in a periodic cell of 13.49 by 13.49 Å at 120° (1.57 nm²) that is 30 Å high. Those atoms and that height are the full layer's.", "dft": "Plane-wave PAW DFT, with a cutoff of 510 eV (around which the plane waves fade out), a 2×2 mesh of k-points shifted from Γ by 0.5 and 0.5 of a step, Gaussian smearing of 0.2 eV and a dipole correction. Each gas is one molecule in a box, at the same cutoff. Structures were converged on r²SCAN+rVV10's own forces, to 0.05 eV/Å, or at worst 0.1, unless a doubt says otherwise, by our optimiser, in which a learned potential only chooses the next point. Each energy is then a single point with a search for lower electronic states, magnetic ones included. The values in optB88-vdW and rev-vdW-DF2 are such single points on r²SCAN+rVV10's structures, and not those methods' own minima or saddles.", "search": "The structures were proposed by the potential PET-MAD (PET-MAD-S 1.6, learned from r²SCAN without spin), with D3(BJ) added. For binding, the whole precursor was dropped on the layer from up to 32 starts, and the lowest were briefly annealed with the layer. A reaction's own start counts as bound too, unless the potential's way in to it has a hump that would hinder it. A lower start behind such a hump is noted, or listed as a reaction if it binds by over 1.8 eV. Each search's energies count from the lowest, in DFT, of a few forms of the layer alone, among them any lower one that it had itself made. These reactions were searched, unless a note says otherwise: the sort that is fastest on the clean face and up to two others, at the roomiest places that the layer leaves, and the likeliest of a few sorts of attack on the inhibitor. For each, the precursor was lowered into the layer from up to 32 starts, held with its bonds half made, and annealed. The lowest structures were climbed to saddles, or scanned along those bonds. Where the top was low, the precursor was also drawn back out by stages, to look for a higher point on its way in. DFT then converged the best path's top and its products, but didn't follow the path between them. A saddle has a negative curvature in DFT along the reacting bonds, and may have soft unstable motions besides. Where none was reached, the top is a structure that springs held, without the springs' energy, which can lie above or below the true saddle. Where the way in has a top too, the values are for the one whose free energy at 500 K is estimated to be higher, and each rate takes whichever is higher by its own method and temperature. Where DFT's top came out low enough for the way in to matter, that way was searched again, and its hump is given if DFT has it over 0.1 eV above the top. A second learned potential also annealed some of the best structures, and its structure is used where DFT found that clearly lower. A lower pose or path, or another reaction altogether, may exist.", "states": "All of these are r²SCAN+rVV10's, unless a key names another method. An atom's number is its place in the cell, and a bonded neighbour is any atom within about 1.3 times the sum of the covalent radii, which at a saddle can be a mere contact. Energies count from the surface before the step, with any arriving gas far away. Atoms' moments are Hirshfeld's. The dipole is the whole cell's, and is positive where its positive end is on top. The room above a site is the mean distance to the inhibitors' nearest heavy atom from points 1.5, 3 and 4.5 Å above it, each counted up to 6 Å. Positions are those of the precursor and the atoms that hold it, with the vacuum along +z.", "rates": "Rates are by transition-state theory, from each named method's energies on r²SCAN+rVV10's structures, with a value for each temperature. The spread is the range of the methods' logarithms. rev-vdW-DF2 and optB88-vdW are close kin, so their agreement shows little. Gases are ideal, with their translation, rigid rotation, symmetry number and spin. Vibrations from the clean face are r²SCAN+rVV10's harmonic ones for the same sort of state without the inhibitor, so they leave out any entropy that crowding takes. Estimated vibrations come from a rule of ours, which turns a gas's rigid motions into soft vibrations and is fitted to calculated ones, so their prefactors are only typical ones. On 919 calculated states, most of them outside that fit, it misses the free energy's thermal part by 12% on average (about 13-fold in a rate at 280 °C), and by far more with bulky ligands, so it's shifted to match a like calculated state where there is one. Every site is taken to cover 0.2 nm², to match the calculated one, to ignore its neighbours and to trap each molecule that strikes it while it's empty. Desorption follows from that by detailed balance. “At once” marks a constant over kT/h, about 10¹³ s⁻¹, where this theory fails and no spread is given. A reaction's rate is how fast an unreacted site is converted for good, if that were its only reaction. A product can fall back until its by-product leaves, or until a further step uses it up, which is assumed to take a second. Only the time that a site spends unreacted is counted, so a rate can exceed that step's. A reaction with no barrier, whose product lies below the bound molecule, is taken straight from the gas, with no wait as that molecule, so its rate is an upper limit. The rate includes the wait for a molecule, so it can't exceed the collisions, and methods that all reach that limit may still differ on the barrier. Tunnelling, other conformers and a weakly bound molecule's free gliding are left out, so the spread isn't the whole error. These are single steps on an ideal face, and not rates of growth."}, "known_errors": ["This method's transition states missed our check against measurements: r²SCAN+rVV10 put 18 of 19, mostly of small molecules on silicon and metals, lower against the gas than experiments do, and was off by 0.38 eV on average (76% of their mean size, or 3.7 decades in a rate at 250 °C), and rev-vdW-DF2 by 0.30 eV (59%). A second check judged r²SCAN+rVV10's mean errors by pass marks that we fixed beforehand. Its measurements are mostly of small molecules, and its desorptions mostly of weakly bound ones, near 200 K. The 55 free-energy barriers to desorption from metals were 22% off, mostly too high, which passes, but is no better than guessing one value for all (rev-vdW-DF2 was 30% off, mostly too low, and misses). Without Au and Ag r²SCAN+rVV10's error is 32%, which would miss. The 31 on bare oxides and graphite were 18% off, which passes (rev-vdW-DF2 was 29% off, and misses). The 20 prefactors of desorption were 1.5 decades off, mostly too high, which only just passes, but is no better than guessing one value for all. The 16 free-energy barriers to a first reaction on metals were 26% off, mostly too low, which misses (rev-vdW-DF2 was 26% off, mostly too low, and misses). The 14 free-energy barriers to a layer's decomposition on metals were 51% off, mostly too high, which misses, and is no better than guessing one value for all (rev-vdW-DF2 was 50% off, and misses). The worst was four times too high, in a perfect layer that left its fragments no free site, and 3 more layers gave no value. The 10 chances that a precursor reacts at a collision were 4.2 decades off, too high in 8, which misses, and is no better than guessing one value for all (rev-vdW-DF2 was 4.0 decades off, too high in 8, and misses). About half of those references are our estimates from the dose that saturates a face, whereas the calculation is for its best site. The 12 chances that H₂ or CH₄ reacts at a collision with a metal were 1.6 decades off, too high in 12, which passes (rev-vdW-DF2 was 1.0 decades off, too high in 10, and passes). The 43 full layers' densities were 27% off, which misses. On metals the outcome was right for 42 of 43 molecules that react on heating, and 18 of 27 that leave whole, which misses. Another 5 of its slowest cases hadn't ended. No rate was checked for a precursor of Mo, Ru or Hf, on a native oxide, or for any precursor on a layer.", "The layer is one packing in a small periodic cell, on an ideal slab, and a missing molecule repeats in every cell. A real layer has a range of gaps, and boundaries and dirt, and can spread aside to make room. A co-reactant can also change it, as by hydrolysing a silane's remaining ligands. So these numbers don't say whether a real film grows. No barrier in a layer has been checked against a measurement.", "Forty cases on layers were searched again, from another seed and with twice the effort. In r²SCAN+rVV10, 76 bound states moved by 0.06 eV on average (5% of the binding), and three were lower by 0.2 to 0.9 eV. 126 reactions' tops moved by 0.15 eV (13% of their mean distance from the gas's level): 12 were lower by 0.2 to 1.3 eV, and 14 higher by 0.2 to 1.0. So the fastest rate at 250 °C moved over a hundredfold on 17 of 75 faces. Both searches share their potentials and their rules for sites, and can miss the same path.", "Outside the rates, energies are electronic ones, extrapolated to no smearing, with no zero-point, thermal or entropy terms and no spin–orbit coupling. They hold for this slab and coverage, and the slab's size wasn't varied for this case.", "These are calculated steps on ideal slabs, and no forecast of whether or where a film grows, even where the methods agree. A rule that we built on such steps called 22 of 50 published cases of selective deposition rightly (44%), where always saying “no selectivity” gets 25."], "on_the_layer_with_one_molecule_missing": {"the_layer_alone": {"room_above_the_roomiest_site_Å": 5.8, "work_function_eV": 3.49, "dipole_e_Å": 1.47}, "binding": {"value": {"quantity": "adsorption energy of the whole precursor, which is negative where it binds", "eV": {"r²SCAN+rVV10": -4.97, "optB88-vdW": -4.28, "rev-vdW-DF2": -4.32}, "agreement": "The slab's 3 methods with dispersion agree on the sign, and span 0.69 eV, or 14% of r²SCAN+rVV10's value."}, "held_by": "bonding of its Hf to the face's Ru and bonding of its I to the face's Ru", "shortest_distances_Å": {"its I to the face's Ru": 2.71, "its Hf to the face's Ru": 2.46}, "height_of_its_Hf_above_the_undisturbed_layer's_highest_heavy_atom_Å": -2.5, "bader_charge_of_the_bound_molecule_e": -0.05}, "reactions": [{"sort": "scission of its Hf–I bond", "equation": "HfI₄ → HfI₃* + I*", "outcome": "Its products didn't keep their bonds as DFT relaxed them."}, {"sort": "the reaction of a pose as DFT relaxed it", "equation": "HfI₄ → its products* (Hf–I parted)", "outcome": "A pose that the learned potential had reached from the gas, with springs keeping the precursor whole, reacted as DFT relaxed it. No barrier before that pose was searched for.", "doubts": ["Some of these results are doubtful; see the notes after them."], "values": [{"quantity": "reaction energy with all the products on the surface, from the layer and the gas apart", "eV": {"r²SCAN+rVV10": -5.24, "optB88-vdW": -4.44, "rev-vdW-DF2": -4.55}, "agreement": "The slab's 3 methods with dispersion agree on the sign, and span 0.80 eV, or 15% of r²SCAN+rVV10's value."}], "states": [{"state": "the products on the surface", "energy_eV": -5.24, "height_of_its_Hf_above_the_undisturbed_layer's_highest_heavy_atom_Å": -2.5, "bader_charges_e": {"Hf143": 1.68}, "work_function_eV": 3.81, "dipole_e_Å": 1.15}], "positions_Å": {"the products on the surface": "Ru82 8.11 3.10 12.33; Ru83 5.39 3.13 12.29; Ru86 9.48 5.43 12.29; Ru87 6.71 5.47 12.38; Ru91 8.15 7.74 12.31; Ru92 5.29 7.77 12.32; Ru95 10.83 7.79 12.30; Ru96 6.72 10.14 12.42; Ru100 9.43 10.13 12.33; Hf143 6.60 7.81 14.40; I144 5.37 7.30 16.84; I145 8.08 10.32 14.84; I146 9.48 6.79 14.64; I147 6.69 3.85 14.57"}, "notes_on_the_results": {"doubts": ["The search moved inhibitors by up to 3.2 Å across the face, and the energies include that. No barrier to those moves was calculated, so the layer may block more than this shows."]}}], "not_searched": ["No further reaction was searched, since in the learned potential the precursor reacts freely with the face itself."], "note_on_the_rates": "The bound precursor hardly leaves at these temperatures, so its metal is taken up however slowly it then reacts.", "rates": {"celsius": [150, 250, 350], "gas_pressure_Pa": 10, "log10_collisions_with_a_site_per_second": [4.0, 3.9, 3.9], "the_whole_molecule": {"vibrations": "estimated", "entropy_of_adsorption_J_per_mol_K_at_250_C_and_1_bar": -206, "desorption": {"log10_prefactor_per_second_at_250_C": 18.5, "arrhenius_activation_energy_eV_at_250_C": {"r²SCAN+rVV10": 4.91, "rev-vdW-DF2": 4.25, "optB88-vdW": 4.22}, "log10_rate_constant_per_second": {"r²SCAN+rVV10": [-40.0, -28.8, -21.2], "rev-vdW-DF2": [-32.1, -22.4, -15.9], "optB88-vdW": [-31.7, -22.1, -15.6], "spread": [8.3, 6.7, 5.6]}}, "log10_share_of_sites_taken_if_it_did_not_react": {"r²SCAN+rVV10": [0.0, 0.0, 0.0], "rev-vdW-DF2": [0.0, 0.0, 0.0], "optB88-vdW": [0.0, 0.0, 0.0], "spread": [0.0, 0.0, 0.0]}}, "reactions": [{"equation": "HfI₄ → its products* (Hf–I parted)", "note": "No barrier was found on the path to its product, so its rate is an upper limit.", "vibrations": "estimated", "log10_chance_that_a_colliding_molecule_reacts_before_it_leaves": {"r²SCAN+rVV10": [0.0, 0.0, 0.0], "rev-vdW-DF2": [0.0, 0.0, 0.0], "optB88-vdW": [0.0, 0.0, 0.0], "spread": [0.0, 0.0, 0.0]}, "log10_rate_per_site_per_second": {"r²SCAN+rVV10": [4.0, 3.9, 3.9], "rev-vdW-DF2": [4.0, 3.9, 3.9], "optB88-vdW": [4.0, 3.9, 3.9], "spread": [0.0, 0.0, 0.0]}}]}}, "run_times": ["annealing of the layer with the learned potential PET-MAD and D3(BJ), 2 runs (142 to 163 atoms): 579 to 764 s each on 16 vCPUs (Intel Xeon).", "search for the precursor's poses on the layer with the learned potential PET-MAD and D3(BJ), 2 runs (147 to 168 atoms): 482 to 843 s each on 16 vCPUs (AMD EPYC).", "search for the precursor's reaction in the layer with the learned potential PET-MAD and D3(BJ), 3 runs (147 to 168 atoms): 1,793 to 4,530 s each on 16 vCPUs (AMD EPYC, Intel Xeon).", "r²SCAN+rVV10 relaxation of a molecule in the DFT code, with the learned potential PET-MAD choosing the steps (5 atoms): 16 s on 8 vCPUs (AMD EPYC).", "r²SCAN+rVV10 single point of a molecule in the DFT code, with a search for lower electronic states (5 atoms): 25 s on 8 vCPUs (AMD EPYC).", "r²SCAN+rVV10 relaxation, with the learned potential PET-MAD choosing the steps, 18 runs (142 to 168 atoms): 102 to 1,621 s each on 16 vCPUs (AMD EPYC, Intel Xeon).", "anneals by molecular dynamics, and relaxations with a learned potential, and not DFT, 6 runs (147 to 168 atoms): 75 to 252 s each on one shared H100.", "r²SCAN+rVV10 single point, with a search for lower electronic states, 12 runs (142 to 168 atoms): 1,371 to 6,920 s each on 16 vCPUs (AMD EPYC, Intel Xeon).", "r²SCAN+rVV10 search for a saddle in the DFT code, with the learned potential PET-MAD choosing the steps, 6 runs (147 to 168 atoms): 382 to 4,263 s each on 16 vCPUs (AMD EPYC, Intel Xeon).", "r²SCAN+rVV10 held relaxation, with the learned potential PET-MAD choosing the steps, 2 runs (168 atoms): 269 to 963 s each on 16 vCPUs (AMD EPYC, Intel Xeon).", "rev-vdW-DF2 single point, with a search for lower electronic states, 10 runs (142 to 168 atoms): 594 to 4,528 s each on 16 vCPUs (AMD EPYC, Intel Xeon).", "optB88-vdW single point, with a search for lower electronic states, 11 runs (142 to 168 atoms): 604 to 2,346 s each on 16 vCPUs (AMD EPYC, Intel Xeon).", "rev-vdW-DF2 single point of a molecule in the DFT code, with a search for lower electronic states (5 atoms): 19 s on 8 vCPUs (AMD EPYC).", "optB88-vdW single point of a molecule in the DFT code, with a search for lower electronic states (5 atoms): 19 s on 8 vCPUs (AMD EPYC).", "a run of the DFT code that needed more memory (168 atoms): 1,378 s on 16 vCPUs (Intel Xeon).", "rev-vdW-DF2 single point, with a search for lower electronic states, 2 runs (168 atoms): 710 to 1,071 s each on 32 vCPUs (AMD EPYC, Intel Xeon).", "optB88-vdW single point, with a search for lower electronic states (168 atoms): 512 s on 32 vCPUs (Intel Xeon).", "search for the precursor's way in between the inhibitors with the learned potential PET-MAD and D3(BJ) (168 atoms): 545 s on 16 vCPUs (Intel Xeon)."]}